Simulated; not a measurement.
{"formula": "Zr2CoRh", "space_group": "P2_1/m", "property": "plasma frequency and Fermi velocity", "method": {"name": "r²SCAN", "program": "The DFT code and BoltzTraP2 26.3.1", "known_error": "In our tests on 28 metals, its plasma frequencies missed the measured ones by 13% in the median and were mostly too high, most of all in the magnets Fe and FeSn, at 1.7 and 2.6 times the measured."}, "notes": ["BoltzTraP2 interpolated the bands from 1496 irreducible k-points. The sums over the Fermi surface are at 300 K, without spin–orbit coupling. The plasma frequency is Drude's, unscreened. All electrons are taken to have one mean free path λ, which isn't calculated. Correlations that make electrons heavier are left out.", "These are the figures of the magnetic order that is given, and can change much with that order.", "The remaining notes are on the crystal's structure and ground state.", "r²SCAN puts the magnetic metals Cr, Fe and Co too low in energy beside many of their compounds, so one that has been made can seem unstable, most of all where that element is among its competing phases.", "r²SCAN can give a metal moments that are too large, or that the real one lacks, and can choose the wrong order."], "structure": {"cell": {"a": 5.223, "b": 4.331, "c": 6.076, "beta": 91.88}, "sites": [["Zr", "2e", 0.1397, 0.25, 0.31], ["Zr", "2e", 0.3547, 0.25, 0.8333], ["Co", "2e", 0.8364, 0.25, 0.9552], ["Rh", "2e", 0.671, 0.25, 0.4533]], "relaxed_in": "r²SCAN", "starting_structure": "a calculated one from the Open Quantum Materials Database"}, "values": {"plasma_frequency_eV": 2.25, "rms_fermi_velocity_1e5_m_per_s": 2.61, "resistivity_times_mean_free_path_1e-16_ohm_m2": 26.8, "lowest_plasma_frequency_eV": 2.0, "highest_plasma_frequency_eV": 2.47, "resistivity_times_mean_free_path_along_best_axis_1e-16_ohm_m2": 22.1, "resistivity_times_mean_free_path_along_worst_axis_1e-16_ohm_m2": 32.9}, "ground_state": {"method": "r²SCAN", "program": "dft", "energy_above_hull_meV_per_atom": 69, "magnetic_order": "antiferromagnetic"}, "notes_on_the_results": {"notes": ["The plasma frequency is 2.47 eV along b, 2.27 at 20° from [101] and 2.00 at 11° from [10−1], with a root mean square of 2.25. On their own k-mesh, these sums have 0.49 states per eV and atom at the Fermi level.", "The resistivity times λ is 22.1 × 10⁻¹⁶ Ω m² along b, 27.4 at 17° from [101] and 32.9 at 9° from [10−1], with a harmonic mean of 26.8."]}, "run_times": {"this_property": ["r²SCAN single point with band energies, 11 runs (16 atoms, 336 k-points, spin-polarised): from 43 s (bands at 268 k-points) to 1.7 min (bands at 374 k-points) on 16 vCPUs (AMD EPYC), summing to 14 min.", "BoltzTraP2, band interpolation and Boltzmann transport, 4 runs (16 atoms, 20 bands): from 5 s (86 irreducible k-points) to 20 s (1,496 irreducible k-points) on 4 vCPUs (AMD EPYC), summing to 37 s.", "Together these used 3.8 vCPU-hours."]}}